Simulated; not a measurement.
{"formula": "LiGaSe2", "space_group": "Pna2_1", "property": "refractive index and optical absorption", "method": {"name": "r²SCAN by independent particles, moved to HSE06's gap, without excitons, local fields, phonons or spin–orbit coupling", "program": "dft", "known_error": "In our tests on 54 crystals with direct gaps over 1.2 eV, it missed the refractive index measured below the gap by 3% on average, while Abbe numbers were about a quarter too high, and absorption near the edge was often only half the measured."}, "notes": ["The onsets share the error of HSE06's gap. In our tests on 150 semiconductors to which it gave 1 to 4 eV, HSE06 missed the measured gap by 0.3 eV on average, and was up to about 1 eV too narrow in ionic ones.", "The remaining notes are on the crystal's structure and ground state.", "The gap in r²SCAN is typically 20 to 30% too narrow, by our tests."], "caution": "Some of these results are doubtful; see the notes after them.", "structure": {"cell": {"a": 6.878, "b": 8.278, "c": 6.591}, "sites": [["Li", "4a", 0.0875, 0.1218, 0], ["Ga", "4a", 0.0729, 0.626, 0.0032], ["Se", "4a", 0.0662, 0.6184, 0.3704], ["Se", "4a", 0.0937, 0.1346, 0.3871]], "relaxed_in": "r²SCAN", "starting_structure": "a measured one from the Crystallography Open Database"}, "values": {"refractive_index_at_long_wavelengths": 2.31, "electronic_permittivity": 5.34, "refractive_index_at_589_nm": 2.44, "refractive_index_at_589_nm_by_polarisation": {"along a": 2.45, "along b": 2.42, "along c": 2.45}, "birefringence_at_long_wavelengths": 0.019, "birefringence_at_589_nm": 0.029, "abbe_number": 13, "onset_of_direct_absorption_at_1_per_μm_eV": 3.28, "onset_above_band_gap_eV": 0.08, "onset_of_direct_absorption_at_10_per_μm_eV": 3.8, "direct_absorption_at_589_nm_per_μm": 0, "efficiency_of_an_ideal_solar_cell_0.5_μm_thick_by_direct_absorption_percent": 2.4}, "ground_state": {"method": "r²SCAN", "program": "dft", "energy_above_hull_meV_per_atom": 0, "magnetic_order": "none"}, "notes_on_the_results": {"notes": ["Every transition is moved up by 0.48 eV, which makes the least direct gap 3.21 eV, as in HSE06. That is also its band gap.", "The transition across r²SCAN's least direct gap, at Γ, is allowed: its Kane energy 2|p|²/m is 3.19 eV, as a mean over polarisations (9.6 along a, 0.00 along b and 0.00 along c). Another strong transition lies only 0.10 eV higher, and isn't counted.", "Some polarisation reaches 1 per μm at 3.22 eV, and at 3.42 eV all of them do, a spread of 0.20 eV. By axis, it is first reached at 3.22 eV along a, 3.42 eV along b and 3.31 eV along c.", "Up to 10 eV, the mean ε₂, smoothed, has a peak of 8.5 at 6.8 eV.", "Spin–orbit coupling, which is left out, narrows the band gap by 0.10 eV, and may move the onsets by as much."]}, "run_times": {"this_property": ["HSE06 single point with band energies (16 atoms, 36 k-points, bands at 5 k-points): 46 s on 16 vCPUs (AMD EPYC).", "r²SCAN single point with independent-particle optics, 2 runs (16 atoms, 48 k-points): 30 s (1 k-point for the optics, 32 empty bands) and 12 min (70 empty bands) on 4 vCPUs (AMD EPYC).", "Together these used 64 vCPU-minutes."]}}